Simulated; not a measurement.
{"formula": "Ca2LaS3", "space_group": "Immm", "property": "electric field gradients and quadrupole couplings", "method": {"name": "r²SCAN", "program": "dft", "known_error": "In our tests on 74 crystals, 83 quadrupole couplings of various elements lay typically 10% from the measured ones, and within 25% four times in five, though small ones can be far off."}, "notes": ["The gradients are for atoms at rest. Vzz is the tensor's principal value of largest size. A coupling is the size of eQVzz/h, for the isotope's tabulated quadrupole moment Q (Stone, IAEA, INDC(NDS)-0833, 2021). A site's number counts its element's sites in the structure's order."], "caution": "Some of these results are doubtful; see the notes after them.", "values": {"sites": {"Ca": {"Vzz_1e21_V_per_m2": 0.36, "asymmetry": 0.18, "isotope": "43Ca", "quadrupole_coupling_size_MHz": 0.353, "highest_NQR_line_MHz": 0.075}, "La": {"Vzz_1e21_V_per_m2": 1.69, "asymmetry": 0.43, "Vzz_axis": "along a", "isotope": "139La", "quadrupole_coupling_size_MHz": 8.41, "highest_NQR_line_MHz": 1.77}, "S1": {"Vzz_1e21_V_per_m2": -1.63, "asymmetry": 0.24, "isotope": "33S", "quadrupole_coupling_size_MHz": 2.74, "highest_NQR_line_MHz": 1.38}, "S2": {"Vzz_1e21_V_per_m2": 0.95, "asymmetry": 0.13, "isotope": "33S", "quadrupole_coupling_size_MHz": 1.6, "highest_NQR_line_MHz": 0.8}}}, "structure": {"cell": {"a": 4.054, "b": 5.774, "c": 12.266}, "sites": [["Ca", "4i", 0, 0, 0.3329], ["La", "2a", 0, 0, 0], ["S", "2d", 0.5, 0, 0.5], ["S", "4j", 0.5, 0, 0.1725]], "relaxed_in": "r²SCAN", "starting_structure": "a calculated one from the Alexandria database"}, "ground_state": {"method": "r²SCAN", "program": "dft", "energy_above_hull_meV_per_atom": 58, "magnetic_order": "none"}, "notes_on_the_results": {"notes": ["At Ca, S1 and S2, a coarser mesh of k-points may change the gradient by up to a quarter, or by 0.04 × 10²¹ V/m² where it is small."]}, "run_times": {"this_property": ["r²SCAN single point with electric field gradients (6 atoms, 2,880 k-points): 10 s on 16 vCPUs (AMD EPYC).", "r²SCAN single point with electric field gradients (6 atoms, 1,296 k-points): 39 s on 4 vCPUs (Intel Xeon).", "Together these used 5.3 vCPU-minutes."]}}